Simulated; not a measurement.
{"formula": "La4ThP5", "space_group": "I4/m", "property": "plasma frequency and Fermi velocity", "method": {"name": "r²SCAN+rVV10", "program": "The DFT code and BoltzTraP2 26.3.1", "known_error": "In our tests on 28 metals, its plasma frequencies missed the measured ones by 13% in the median and were mostly too high, most of all in the magnets Fe and FeSn, at 1.7 and 2.6 times the measured."}, "notes": ["BoltzTraP2 interpolated the bands from 352 irreducible k-points. The sums over the Fermi surface are at 300 K, without spin–orbit coupling. The plasma frequency is Drude's, unscreened. All electrons are taken to have one mean free path λ, which isn't calculated. Correlations that make electrons heavier are left out."], "structure": {"cell": {"a": 9.492, "c": 5.998}, "sites": [["La", "8h", 0.1992, 0.4011, 0], ["Th", "2a", 0, 0, 0], ["P", "2b", 0, 0, 0.5], ["P", "8h", 0.0975, 0.7072, 0]], "relaxed_in": "r²SCAN+rVV10", "starting_structure": "a calculated one from the Alexandria database"}, "values": {"plasma_frequency_eV": 2.98, "rms_fermi_velocity_1e5_m_per_s": 6.39, "resistivity_times_mean_free_path_1e-16_ohm_m2": 35.6, "lowest_plasma_frequency_eV": 2.92, "highest_plasma_frequency_eV": 3.1, "resistivity_times_mean_free_path_along_best_axis_1e-16_ohm_m2": 32.9, "resistivity_times_mean_free_path_along_worst_axis_1e-16_ohm_m2": 37.2}, "ground_state": {"method": "r²SCAN+rVV10", "program": "dft", "energy_above_hull_meV_per_atom": 3, "magnetic_order": "none"}, "notes_on_the_results": {"notes": ["The plasma frequency is 2.92 eV in the ab plane and 3.10 along c, with a root mean square of 2.98. On their own k-mesh, these sums have 0.23 states per eV and atom at the Fermi level.", "The resistivity times λ is 37.2 × 10⁻¹⁶ Ω m² in the ab plane and 32.9 along c, with a harmonic mean of 35.6."]}, "run_times": {"this_property": ["r²SCAN+rVV10 single point with band energies, 5 runs (10 atoms, 180 k-points): from 13 s (bands at 50 k-points) to 36 s (bands at 352 k-points) on 16 vCPUs (Intel Xeon), summing to 2.1 min.", "BoltzTraP2, band interpolation and Boltzmann transport, 3 runs (10 atoms, 5 bands): from 4 s (50 irreducible k-points) to 5 s (352 irreducible k-points) on 4 vCPUs (Intel Xeon), summing to 14 s.", "Together these used 34 vCPU-minutes."]}}